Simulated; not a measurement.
{"formula": "NaNbO3", "space_group": "R-3", "property": "band gap", "method": {"name": "HSE06, without phonons or spin–orbit coupling, but for the values that name the coupling", "program": "dft"}, "notes": ["Coordinates of k are in the reciprocal axes of the conventional cell."], "values": {"band_gap_eV": 5.66, "gap_type": "direct", "valence_top_at": "zone-boundary point k = (0, 0.5, 1)", "conduction_bottom_at": "zone-boundary point k = (0, 0.5, 1)", "least_direct_gap_eV": 5.66, "band_gap_with_spin_orbit_eV": 5.66}, "measured": ["Measured on NaNbO3 (Pbcm): band gap 3.26 eV.", "Measured on NaNbO3 (Pbcm): band gap 3.4 eV (photoconductivity).", "Measured on NaNbO3 (perovskite, Pbcm): band gap 3.3 eV.", "Measured on NaNbO3 (Pbcm): smallest direct gap 4.45 eV (295 K, spectroscopic ellipsometry)."], "structure": {"cell": {"a": 5.342, "c": 15.54}, "sites": [["Na", "6c", 0, 0, 0.1421], ["Nb", "6c", 0, 0, 0.3518], ["O", "18f", 0.0109, 0.3964, 0.9278]], "relaxed_in": "r²SCAN", "starting_structure": "a measured one from the Crystallography Open Database"}, "ground_state": {"method": "r²SCAN", "program": "dft", "energy_above_hull_meV_per_atom": 0, "band_gap_eV": 4.57, "magnetic_order": "none"}, "notes_on_the_results": {"notes": ["The valence bands are as high at a point near k = (0.03, 0.39, 1.22), to within 0.01 eV.", "Spin–orbit coupling doesn't change the gap in r²SCAN on this structure, and so is taken not to change HSE06's."], "on_the_method": {"known_error": "In our tests on 35 oxides of early transition metals to which it gave over 4 eV, HSE06's gap was always wider than the measured one, mostly an edge of absorption, by 1.0 eV on average."}}, "run_times": {"this_property": ["HSE06 single point with band energies (10 atoms, 50 k-points, bands at 4 k-points): 12 s on 16 vCPUs (AMD EPYC).", "r²SCAN+SOC single point with band energies (10 atoms, 81 k-points, with a search for the band edges over many further k-points): 16 s on 16 vCPUs (Intel Xeon).", "Together these used 7.5 vCPU-minutes.", "Of these, the runs added for a study of the band edges with spin–orbit coupling (methods run: r²SCAN+SOC) used 4.3 vCPU-minutes.", "A calculation may also rest on runs that weren't added for it."]}}